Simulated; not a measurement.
{"formula": "C16H36N4NiO4P2S4", "space_group": "P-1", "property": "spin–orbit splittings at the band edges", "method": {"name": "r²SCAN with spin–orbit coupling", "program": "dft", "known_error": "In our tests on 11 semiconductors with no atom heavier than tellurium, r²SCAN's split-off energies were typically 5% under the measured ones (in Carrier and Wei, arXiv:cond-mat/0403409), while its gaps are usually too narrow, and its spin splittings have had only one test against measurement (Sakano et al., arXiv:1205.3005)."}, "notes": ["The bands, and so the gap, were made self-consistent with spin–orbit coupling, with no atom moved.", "The crystal has an inversion, which with time reversal keeps every level twofold, so no band's spins are split.", "Coordinates of k are in the reciprocal axes of the conventional cell."], "caution": "The crystal's structure or ground state is in some doubt; see the notes after the results.", "structure": {"cell": {"a": 8.538, "b": 8.676, "c": 9.482, "alpha": 93.85, "beta": 90.23, "gamma": 110.48}, "sites": [["N", "2i", 0.1009, 0.5876, 0.2229], ["N", "2i", 0.2197, 0.8616, 0.2792], ["H", "2i", 0.0361, 0.4925, 0.1534], ["H", "2i", 0.1284, 0.015, 0.5139], ["H", "2i", 0.1473, 0.6003, 0.4419], ["H", "2i", 0.1573, 0.4224, 0.3413], ["H", "2i", 0.1672, 0.3101, 0.5514], ["H", "2i", 0.1842, 0.2326, 0.7164], ["H", "2i", 0.2639, 0.723, 0.8436], ["H", "2i", 0.2759, 0.5229, 0.8344], ["H", "2i", 0.2891, 0.9905, 0.727], ["H", "2i", 0.3222, 0.6165, 0.3374], ["H", "2i", 0.3539, 0.9118, 0.5691], ["H", "2i", 0.3465, 0.6503, 0.6917], ["H", "2i", 0.3673, 0.3519, 0.6319], ["H", "2i", 0.3643, 0.2335, 0.9189], ["H", "2i", 0.4101, 0.3494, 0.1638], ["H", "2i", 0.4458, 0.807, 0.0765], ["H", "2i", 0.4775, 0.1072, 0.649], ["H", "2i", 0.4404, 0.6004, 0.0701], ["Ni", "1a", 0, 0, 0], ["C", "2i", 0.1207, 0.7421, 0.1931], ["C", "2i", 0.1869, 0.555, 0.343], ["C", "2i", 0.2422, 0.2592, 0.6142], ["C", "2i", 0.2534, 0.1035, 0.542], ["C", "2i", 0.3495, 0.0233, 0.6266], ["C", "2i", 0.3387, 0.6496, 0.8065], ["C", "2i", 0.4894, 0.2817, 0.1232], ["C", "2i", 0.4915, 0.2765, 0.9637], ["P", "2i", 0.2634, 0.0538, 0.2642], ["O", "2i", 0.3421, 0.149, 0.409], ["O", "2i", 0.411, 0.1098, 0.1595], ["S", "2i", 0.0098, 0.7561, 0.041], ["S", "2i", 0.0683, 0.1203, 0.2139]], "relaxed_in": "r²SCAN+rVV10", "starting_structure": "a measured one from the Crystallography Open Database"}, "values": {"r²SCAN_gap_without_the_coupling_eV": 1.67, "r²SCAN_gap_with_the_coupling_eV": 1.65, "valence_top_at": "zone-boundary point k = (0, 0.5, −0.5)", "conduction_bottom_at": "Γ", "valence_split_off_energy_eV": 0.16, "valence_spin_splitting_meV": 0, "valence_spin_splitting_coefficient_α_eV_Å": 0, "conduction_spin_splitting_meV": 0, "conduction_spin_splitting_coefficient_α_eV_Å": 0}, "ground_state": {"method": "r²SCAN+rVV10", "program": "dft", "energy_above_hull_meV_per_atom": 133, "magnetic_order": "none"}, "notes_on_the_results": {"notes": ["Without the coupling, the valence edge at the zone-boundary point k = (0, 0.5, −0.5) has three levels within 235 meV. With it, the second pair of levels there lies 167 meV lower than the first, and the third 303 meV lower. That fits one threefold level which the crystal field has split, with a split-off energy of 157 meV, though the levels' orbitals weren't examined.", "Without the coupling, the conduction edge isn't a threefold level that lies clear of the other bands, so it gets no split-off energy.", "The remaining notes are on the crystal's structure and ground state.", "In our tests on crystals of molecules, so narrow a gap in r²SCAN+rVV10 was typically 40 to 50% narrower than HSE06's."]}, "run_times": {"this_property": ["r²SCAN single point, 2 runs (67 atoms): 10 s (18 k-points) and 32 s (64 k-points) on 16 vCPUs.", "r²SCAN single point with band energies, 2 runs (67 atoms, 18 k-points): 15 s (bands at 29 k-points) and 96 s (bands at 106 k-points) on 16 vCPUs.", "r²SCAN+SOC single point with band energies (67 atoms, 18 k-points, with a search for the band edges over many further k-points): 24 s on 16 vCPUs (AMD EPYC).", "Together these used 47 vCPU-minutes."]}}